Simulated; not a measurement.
{"formula": "Y3Ag2Al7", "space_group": "R-3m", "property": "Bader charges", "method": {"name": "r²SCAN, with Bader's analysis of the density", "program": "our DFT code", "known_error": "In our tests on over 100 crystals, our DFT code's and VASP's mean charges of an element differed by 0.01 e in the median, and by about 0.3 e at most, in perchlorates, where our DFT code's match a calculation with all the electrons."}, "notes": ["Sites are numbered by element in the order of the structure's list, and are given only where an element's atoms differ by 0.05 e or more.", "A Bader charge is not an oxidation state: in a salt it's usually smaller, and in an alloy it also counts how the atoms share the space.", "Our own script averages the atoms' charges, and gives any maximum of the density on a bond between two like atoms of a non-metal or metalloid to those atoms.", "Electrons between the atoms, as in an electride, count as an atom's unless the density has a maximum there."], "values": {"mean_charges_e": {"Y": 1.48, "Ag": -1.54, "Al": -0.2}, "charges_of_unlike_sites_e": {"Y1": 1.64, "Y2": 1.4, "Al1": -0.26, "Al2": -0.19}, "mean_basin_volumes_Å3": {"Y": 17.0, "Ag": 24.9, "Al": 18.8}}, "structure": {"cell": {"a": 5.536, "c": 26.248}, "sites": [["Y", "3a", 0, 0, 0], ["Y", "6c", 0, 0, 0.1423], ["Ag", "6c", 0, 0, 0.3356], ["Al", "3b", 0, 0, 0.5], ["Al", "18h", 0.1631, 0.8369, 0.2501]], "relaxed_in": "r²SCAN", "starting_structure": "a calculated one from the Materials Cloud three-dimensional crystals database, as copied in the data set Massive Atomic Diversity"}, "ground_state": {"method": "r²SCAN", "program": "our DFT code", "energy_above_hull_meV_per_atom": 0, "magnetic_order": "none"}, "run_times": {"this_property": ["Our DFT code, r²SCAN single point with Bader charges (12 atoms, 392 k-points): 12 s on 4 vCPUs (AMD EPYC)."]}}